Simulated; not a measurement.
{"formula": "Rb4PrAc3O8", "space_group": "R-3m", "property": "band gap", "method": {"name": "HSE06, without phonons or spin–orbit coupling, but for the values that name the coupling", "program": "our DFT code"}, "notes": ["Whether the gap is direct is left open, since the calculated cell is nearly 4 copies of a smaller one, whose bands it folds together.", "Real 4f levels can lie within the gap, and absorb light below it.", "The remaining notes are on the crystal's structure and ground state.", "Pr is calculated as trivalent, with its 4f electrons held in the core, so their moment and levels are left out. Its PAW file is pslibrary's, regenerated with an added f projector that was set by agreement with VASP.", "Pr's filled 4f level can really lie above the anions' bands, and narrow the gap greatly. Pr₂O₃'s measured optical gap is 3.9 eV (quoted by Boust et al., arXiv:2110.00400), while in our test HSE06 gave 5.3 with Pr's 4f shell frozen.", "The ground state's values with spin–orbit coupling are our DFT code's without it, plus the changes that VASP finds in r²SCAN, since our DFT code can't add it with our PAW files that hold 4f electrons in the core."], "caution": "The crystal's structure or ground state is in some doubt; see the notes after the results.", "structure": {"cell": {"a": 7.656, "c": 19.735}, "sites": [["Rb", "3a", 0, 0, 0], ["Rb", "9e", 0.5, 0, 0], ["Pr", "3b", 0, 0, 0.5], ["Ac", "9d", 0.5, 0, 0.5], ["O", "6c", 0, 0, 0.2292], ["O", "18h", 0.1624, 0.8376, 0.5618]], "relaxed_in": "r²SCAN", "starting_structure": "a calculated one from the Alexandria database"}, "values": {"band_gap_eV": 4.33, "gap_type": null, "least_direct_gap_eV": null, "band_gap_with_spin_orbit_eV": 4.05}, "ground_state": {"method": "r²SCAN", "program": "our DFT code", "energy_above_hull_meV_per_atom": 5, "band_gap_eV": 3.5, "band_gap_with_spin_orbit_eV": 3.22, "magnetic_order_without_4f_moments": "none"}, "notes_on_the_results": {"notes": ["The gap with spin–orbit coupling is HSE06's, less the 0.28 eV that the coupling takes from the gap in VASP's r²SCAN on this structure. That is only an estimate, and may be too wide, since VASP's band edges weren't searched for. The coupling can't be added in our DFT code, since our PAW files with 4f electrons in the core are only scalar-relativistic.", "The remaining notes are on the crystal's structure and ground state.", "The ground state's band edges weren't searched for again with spin–orbit coupling, so its gap with that may be too wide."], "on_the_method": {"known_error": "In our tests on crystals other than halides to which it gave 4 to 6 eV, HSE06 missed 14 measured band gaps by 0.4 eV on average, nearly always too narrow, and 28 edges of absorption by as much, either way."}}, "run_times": {"this_property": ["Our DFT code, HSE06 single point with band energies (16 atoms, 16 k-points, bands at 2 k-points): 58 s on 16 vCPUs (AMD EPYC)."]}}